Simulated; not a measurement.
{"formula": "FrNiTiOF5", "space_group": "Imma", "property": "relaxed structure and formation energy", "method": {"name": "r²SCAN+U (U = 2.4 eV on Ni and 1.4 eV on Ti)", "program": "dft", "known_error": "On oxides and halides with a U in our tests, it missed measured formation enthalpies by 0.03 eV per atom and volumes by 1% on average."}, "notes": ["DFT took every step of the relaxation. No distortion of lower symmetry was looked for, except any that an order of spins or orbitals brings, so the crystal may be unstable against one.", "The values with spin–orbit coupling rest on a further run, with no atom moved and the spins started along c. All the others leave it out.", "The hull is built from a list of measured and predicted phases of these elements, in the same method. Most of those were relaxed by a learned potential and then loosely by DFT, which in a few left the potential's cell as it was.", "The energies of the metals with a U, and of O₂, F₂ and Cl₂, each have a shift that is fitted to measured formation enthalpies.", "In our tests on fluorides of Cr and Co, the method favoured the metal's higher valence by about 0.2 eV per metal atom, which bears on the energy above the hull.", "A label such as F1 counts that element's sites, in the structure's order.", "Our list of phases has no other structure of this formula, so none was compared.", "Nearly all the compounds of Fr from which the hull is built are copies of like elements' compounds, so a missing competing phase is likelier than usual.", "Francium has no stable isotope, so this crystal is radioactive.", "Its gap is called direct or indirect in the zone of the magnetic cell, which is twice as large as the crystal's primitive cell and folds its bands.", "In our tests on five chlorides and bromides, the gap in r²SCAN with a U was up to 1.5 eV too narrow. We have tested no fluoride, whose gap may be several eV too narrow.", "r²SCAN+U can choose the wrong magnetic order, or give one to a crystal that really has none."], "structure": {"cell": {"a": 7.205, "b": 7.374, "c": 10.466}, "sites": [["Fr", "4e", 0, 0.25, 0.6201], ["Ni", "4a", 0, 0, 0], ["Ti", "4c", 0.25, 0.25, 0.25], ["O", "4e", 0, 0.25, 0.2945], ["F", "4e", 0, 0.25, 0.9294], ["F", "16j", 0.2042, 0.0634, 0.1237]], "relaxed_in": "r²SCAN+U (U = 2.4 eV on Ni and 1.4 eV on Ti)", "before_relaxation": {"source": "a guess, made by putting other elements into another crystal's structure, with its cell estimated from like compounds, by learned potentials and a fit to DFT's volumes", "space_group": "Imma", "cell": {"a": 7.22, "b": 7.371, "c": 10.531}, "sites": [["Fr", "4e", 0, 0.25, 0.6205], ["Ni", "4a", 0, 0, 0], ["Ti", "4c", 0.25, 0.25, 0.25], ["O", "4e", 0, 0.25, 0.2967], ["F", "4e", 0, 0.25, 0.928], ["F", "16j", 0.2044, 0.0614, 0.1234]]}}, "values": {"formation_energy_eV_per_atom": -3.05, "energy_above_hull_meV_per_atom": 14, "band_gap_eV": 3.61, "gap_is_direct": false, "least_direct_gap_eV": 3.64, "density_g_per_cm3": 5.26, "volume_Å3_per_atom": 15.45, "magnetic_order": "antiferromagnetic", "kind_of_order_is_decided_in_this_method": true, "net_moment_μB_per_formula_unit": 0.0, "formation_energy_with_spin_orbit_eV_per_atom": -3.049, "band_gap_with_spin_orbit_eV": 3.57, "dimensions_of_bonding": 3, "is_polar": false, "nearest_neighbours_Å": {"Ti–O": 1.86, "Ti–F": 1.94, "Ni–F": 1.99, "Fr–F": 3.14}, "neighbours": {"Fr": "11 F at 3.14 to 3.64 Å and 1 O at 3.41 Å [2 more O at 3.79 Å]", "Ni": "6 F (2 at 1.99 and 4 at 2.01 Å) [NiF₆ octahedron, angles 86 to 94°]", "Ti": "2 O at 1.86 Å and 4 F at 1.94 Å [TiO₂F₄ octahedron]", "O": "2 Ti at 1.86 Å (151° apart) and 1 Fr at 3.41 Å", "F1": "2 Ni at 1.99 Å (136° apart) and 3 Fr (1 at 3.24 and 2 at 3.64 Å)", "F2": "1 Ti at 1.94 Å, 1 Ni at 2.01 Å (Ti–F–Ni 137°) and 2 Fr at 3.14 and 3.60 Å"}, "shortest_distances_of_other_pairs_Å": {"Ti–Ti": 3.6, "Ni–Ti": 3.67, "Ni–Ni": 3.69}, "lowest_mixture_of_other_formulas": [{"formula": "Fr2TiF6", "space_group": "P-3m1", "share_of_atoms": 0.5, "formation_energy_eV_per_atom": -3.488, "structure_is_by_analogy": true}, {"formula": "NiF2", "space_group": "P4_2/mnm", "share_of_atoms": 0.333, "formation_energy_eV_per_atom": -2.309, "structure_is_from": "the Materials Project"}, {"formula": "TiO2", "space_group": "I4_1/amd", "share_of_atoms": 0.167, "formation_energy_eV_per_atom": -3.301, "structure_is_from": "the Materials Project"}], "energy_above_that_mixture_meV_per_atom": 14}, "notes_on_the_results": {"notes": ["Through its 6 F, Ni shares corners with 2 Ni (Ni–F–Ni 136°) and 4 Ti. Through its 2 O and 4 F, Ti shares corners with 4 Ni and 2 Ti (Ti–O–Ti 151°). That count leaves out Fr.", "The formation energy is relative to bcc Fr (a calculated form, as the solid has never been made), Ni's fitted energy, Ti's fitted energy, O₂'s fitted energy and F₂'s fitted energy.", "The TiO₂ in the mixture lies 8 meV per atom below its usual form, which is in space group P4_2/mnm (COD 9001681).", "The relaxed crystal is itself among the listed phases, one built by analogy with a form of CsNiTiOF₅.", "Occupations of the d shells' natural orbitals, out of 1 for each spin, with U = 2.4 eV on Ni and 1.4 eV on Ti: Ni, majority 1.00 × 3, 0.99 × 2 and minority 1.00 × 3, 0.11, 0.09; Ti, 0.30, 0.22, 0.20, 0.19, 0.12 in both spins."]}, "run_times": {"relaxation_and_ground_state": ["r²SCAN+U single point, 7 runs: from 38 s (18 atoms, 3×3×3 k-mesh, spin-polarised, light settings) to 98 s (36 atoms, 16 k-points, spin-polarised, light settings) on 4 vCPUs (Intel Xeon), summing to 8.2 min.", "r²SCAN+U single point, 8 runs (spin-polarised): from 16 s (18 atoms, 144 k-points) to 50 s (36 atoms, 16 k-points, light settings) on 16 vCPUs, summing to 3.9 min.", "r²SCAN+U relaxation (18 atoms, 45 k-points, spin-polarised, 5 steps): 62 s on 16 vCPUs (Intel Xeon).", "r²SCAN+U single point with band energies, 3 runs (36 atoms, spin-polarised): from 43 s (72 k-points, bands at 42 k-points) to 80 s (72 k-points, bands at 8 k-points) on 16 vCPUs, summing to 2.8 min.", "r²SCAN+U+SOC single point with band energies (36 atoms, 18 k-points, bands at 13 k-points): 4.5 min on 16 vCPUs (AMD EPYC).", "Together these used 3.8 vCPU-hours."]}}